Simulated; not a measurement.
{"formula": "TaCoAu", "space_group": "I4mm", "property": "magnetic ordering temperature, exchange couplings and magnons", "method": {"name": "r²SCAN linear response, with a classical Monte Carlo", "program": "The DFT code and UppASD 6.0.2"}, "notes": ["The spins are turned slightly, with all the electrons free to relax, and the energy is mapped on E = −Σ J e·e over pairs of unit vectors, so a positive J favours parallel spins.", "The model leaves out anisotropy, which can hold a collinear order against a small gain.", "The Curie–Weiss temperature is much rougher than an ordering temperature, and can have the wrong sign where couplings compete.", "A coupling's neighbours are the number of such pairs that an atom of its first site has, on average.", "The values leave out spin–orbit coupling.", "The remaining notes are on the crystal's structure and ground state.", "r²SCAN puts the magnetic metals Cr, Fe and Co too low in energy beside many of their compounds, so one that has been made can seem unstable, most of all where that element is among its competing phases.", "r²SCAN can give a metal moments that are too large, or that the real one lacks, and can choose the wrong order."], "caution": "Some of these results are doubtful; see the notes after them.", "structure": {"cell": {"a": 3.257, "c": 8.584}, "sites": [["Ta", "2a", 0, 0, 0], ["Co", "2a", 0, 0, 0.3576], ["Au", "2a", 0, 0, 0.6837]], "relaxed_in": "r²SCAN", "starting_structure": "a calculated one from the Alexandria database"}, "values": {"neel_temperature_K": null, "mean_field_temperature_K": null, "curie_weiss_temperature_K": -243, "model_keeps_the_order": false, "magnon_bandwidth_meV": null, "mean_spins_with_what_they_induce_μB": {"Co": 0.93}, "chief_couplings": [{"pair": "Co–Co", "distance_Å": 3.26, "neighbours": 2, "spins": "opposed", "J_meV": -22.3}, {"pair": "Co–Co", "distance_Å": 3.26, "neighbours": 2, "spins": "parallel", "J_meV": -3.4}, {"pair": "Co–Co", "distance_Å": 4.61, "neighbours": 4, "spins": "opposed", "J_meV": -4.7}, {"pair": "Co–Co", "distance_Å": 4.87, "neighbours": 8, "spins": "half opposed", "J_meV": -0.8}, {"pair": "Co–Co", "distance_Å": 6.51, "neighbours": 2, "spins": "parallel", "J_meV": 2.4}, {"pair": "Co–Co", "distance_Å": 6.51, "neighbours": 2, "spins": "parallel", "J_meV": -1.4}, {"pair": "Co–Co", "distance_Å": 6.7, "neighbours": 16, "spins": "half opposed", "J_meV": 0.5}, {"pair": "Co–Co", "distance_Å": 7.28, "neighbours": 8, "spins": "half opposed", "J_meV": 0.36}]}, "ground_state": {"method": "r²SCAN", "program": "dft", "energy_above_hull_meV_per_atom": 43, "magnetic_order": "antiferromagnetic"}, "notes_on_the_results": {"notes": ["In this calculation it is a metal.", "All of one atom's couplings add up to: Co +58.6 meV. In such a sum each counts as positive where it favours this order. The model fades them out between 12 and 24 Å, and each sum is of the faded ones, though the chief couplings are given whole. Pairs that the crystal's symmetry relates have different couplings in this order, which no Heisenberg model on a rigid lattice would give. One cause may be that the order strains the cell, so that the pairs' lengths differ from those listed by up to 0.14 Å. The couplings are therefore averaged, and then add up to: Co +20.6 meV. In the model, parallel spins lie 42 meV per spin above this order, with the structure held.", "Cooled in UppASD, the model ends in another collinear order, 5.4 meV per spin below this order. That gain is 34.2% of the cooled state's energy. In that state the Co–Co pairs at 3.26 Å that are parallel in this order have a mean cosine of −1.00, and the Co–Co pairs at 4.61 Å that are opposed in this order have a mean cosine of +1.00. That is for the averaged couplings. With those that were calculated, a small turn lowers this order's energy.", "In a classical Monte Carlo (UppASD) the cooled state orders at 29 K, against 121 K in mean field. Since that state isn't the collinear order that was calculated, neither of its temperatures is given as a value. Couplings from small turns may not hold so far from the calculated order, so they suggest only that turning some spins would lower it. Moments this small change their size as they turn, which the model leaves out, so the temperatures may be wrong by a factor of two or more.", "The response is on a k-mesh of 972 points, with a smearing of 0.1 eV.", "A metal's distant couplings converge slowly. In our test on 142 metals of up to 16 atoms, by the force theorem, a k-mesh 1.5 times as fine, with the couplings faded out by 36 Å, changed the mean-field temperature by a median 1%. It changed those stiffnesses and magnon speeds that we would give as values by a median 3%, and one in ten by over 14%, and it reversed the order's stability against small turns in 9 of the metals.", "The remaining notes are on the crystal's structure and ground state.", "In its magnetic order, a distortion strains the crystal by up to 2.1%, which is averaged out in the structure that is given."]}, "run_times": {"this_property": ["r²SCAN single point (6 atoms, 180 k-points, spin-polarised, light settings): 7 s on 4 vCPUs (AMD EPYC).", "r²SCAN single point with exchange couplings (6 atoms, 972 k-points, spin-polarised): 16 min on 8 vCPUs (Intel Xeon).", "UppASD, classical Heisenberg Monte Carlo temperature scan with the model's ground state (2 spins and 1,268 couplings per cell, supercells of some thousands of spins): 9.8 min on 2 vCPUs (AMD EPYC).", "Together these used 2.5 vCPU-hours."]}}